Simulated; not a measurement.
{"formula": "CuCrO2", "space_group": "R-3m", "property": "relaxed structure and ground state", "method": {"name": "optB88-vdW", "program": "VASP 6.6.1", "in_general": "The crystal is relaxed with density functional theory in VASP, a plane-wave PAW code, using optB88-vdW, a nonlocal van der Waals functional, with spin. DFT starts from a learned potential's guess (PET-MAD or PET-OMat) where that lies near the starting structure, and from the starting structure too where the guess goes far. A few collinear magnetic orders are tried wherever a moment survives, and the relaxation keeps the starting symmetry unless such an order lowers it. All this is at 0 K, for perfectly ordered crystals, without zero-point energy, spin–orbit coupling or a Hubbard U. VASP gives the energies, forces and stresses, and our own optimiser moves the atoms and the cell, with the stress corrected for the finite cutoff.", "caveats": ["This functional's exchange is a GGA's, which makes a magnetic insulator's gap far too narrow, or closes it. In our test rev-vdW-DF2 gave NiCl₂ 1.0 eV, where HSE06 gave 4.2."]}, "notes": ["This functional's exchange is a GGA's, which makes a magnetic insulator's gap far too narrow, or closes it. In our test rev-vdW-DF2 gave NiCl₂ 1.0 eV, where HSE06 gave 4.2."], "caution": "Some of these results are doubtful; see the notes after them.", "structure": {"cell": {"a": 2.956, "c": 17.349}, "sites": [["Cu", "3a", 0, 0, 0], ["Cr", "3b", 0, 0, 0.5], ["O", "6c", 0, 0, 0.1071]], "relaxed_in": "optB88-vdW", "starting_structure": "a measured one from the Crystallography Open Database", "before_relaxation": {"space_group": "R-3m", "cell": {"a": 2.973, "c": 17.1}, "sites": [["Cu", "3a", 0, 0, 0], ["Cr", "3b", 0, 0, 0.5], ["O", "6c", 0, 0, 0.1079]]}}, "values": {"volume_Å3_per_atom": 10.94, "density_g_per_cm3": 5.6, "formation_energy_eV_per_atom": -1.657, "band_gap_eV": 1.44, "least_direct_gap_eV": 1.65, "magnetic_order": "antiferromagnetic", "net_spin_moment_μB_per_formula_unit": 0.0, "largest_atomic_spin_moment_μB": 2.33}, "measured": ["Measured at an unlisted temperature: a = 2.973 Å and c = 17.100 Å (Zeitschrift für Kristallographie 211, 482, 1996; COD 8104066). The relaxed volume is 0.3% larger. In the measured cell, the relaxed fractional coordinates put every atom within 0.02 Å of its measured place."], "notes_on_the_results": {"notes": ["Relaxed CuCrO₂: space group R-3m, 4 atoms in the primitive cell, 10.94 Å³ per atom, 5.60 g/cm³", "Neighbours: Cu has 2 O at 1.86 Å (180° apart). Cr has 6 O at 1.99 Å [CrO₆ octahedron, angles 84 to 96°]. O has 1 Cu at 1.86 Å and 3 Cr at 1.99 Å. The shortest Cu–Cu distance is 2.96 Å, Cr–Cr 2.96 Å and Cu–Cr 3.36 Å.", "Formation energy: −1.657 eV per atom, from fcc Cu (space group Fm-3m), antiferromagnetic bcc Cr (space group Im-3m) and O₂ molecules.", "Magnetism: antiferromagnetic, with no net moment. Spins are opposed in 2/3 of the Cr–Cr pairs at 2.96 Å. The moments within atomic spheres, whose radii are about 0.4 of each atom's shortest bond and so grow with it, are Cr ±2.33 μB.", "This is the lowest state found from 11 collinear starts. On the structure relaxed from parallel spins, rougher runs with fewer k-points give the states these energies in meV per Cr, by the share of Cr–Cr pairs that are opposed: this order (2/3 at 3.00 Å, 1/3 at 5.20 Å, half at 5.97 Å and 2/3 at 6.00 Å), −24; 2/3 at 3.00 Å, 1/3 at 5.20 Å, 1/3 at 5.97 Å and 2/3 at 6.00 Å, −24; 2/3 at 3.00 Å, 1/3 at 5.20 Å, 2/3 at 5.97 Å and 2/3 at 6.00 Å, −24; 2/3 at 3.00 Å, 2/3 at 5.20 Å, half at 5.97 Å and none at 6.00 Å, −24; parallel, 0. With each relaxed and with the full k-points, this state lies 44 meV per Cr below parallel spins. The list leaves out further states, from −23 up.", "By our own fit to the orders' energies, the Cr–Cr pairs at 3.00 Å favour opposed spins, yet this order has 1/3 of them parallel. So a non-collinear order, which this search leaves out, is likely to be lower on the undistorted crystal, although this order's distortion can make up for that.", "This order strains the crystal by up to 0.7% and shifts atoms by up to 0.03 Å, which is averaged out in the structure above.", "Band gap (optB88-vdW): 1.44 eV, indirect. The least direct gap is 1.65 eV. That is in the zone of the magnetic cell, which is 4 times as large as the crystal's primitive cell and folds its bands."]}, "run_times": {"this_calculation": ["VASP, optB88-vdW single point, 11 runs: from 15 s (4 atoms, 108 k-points, spin-polarised, light settings) to 2.4 min (8 atoms, 240 k-points, spin-polarised) on 16 vCPUs, summing to 6.3 min.", "VASP, optB88-vdW single point, 9 runs (16 atoms, spin-polarised): from 62 s (32 k-points, light settings) to 5.3 min (120 k-points) on 32 vCPUs (AMD EPYC), summing to 19 min.", "The learned potential PET-OMat, finite-difference Hessian to precondition DFT's relaxation, 5 runs: from 9 s (8 atoms) to 10 s (16 atoms) on 4 vCPUs (Intel Xeon), summing to 49 s.", "VASP, optB88-vdW relaxation, 2 runs (spin-polarised): 79 s (4 atoms, 108 k-points, 4 steps) and 3.5 min (8 atoms, 60 k-points, 5 steps) on 16 vCPUs.", "VASP, optB88-vdW relaxation, 3 runs (16 atoms, 36 k-points, spin-polarised): from 5.7 min (5 steps) to 7.9 min (6 steps) on 32 vCPUs, summing to 20 min.", "VASP, optB88-vdW single point with band energies (16 atoms, 120 k-points, bands at 373 k-points, spin-polarised): 22 min on 32 vCPUs (AMD EPYC).", "Together these used 36 vCPU-hours."]}}